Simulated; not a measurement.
{"formula": "AgBiS2", "space_group": "C2/c", "property": "relaxed structure and formation energy", "method": {"name": "r²SCAN", "program": "dft", "known_error": "On compounds other than oxides and halides in our tests, it missed measured formation enthalpies by 0.06 eV per atom and volumes by 1.6% on average. Its competing phases and elements may have used any of our builds. Put on one zero, their energies agreed within 0.13 meV per atom in nine of ten, but about one magnetic run in fifty ended in another state."}, "notes": ["A learned potential took the relaxation's first steps, and DFT finished it. No distortion of lower symmetry was looked for, except any that an order of spins or orbitals brings, so the crystal may be unstable against one.", "The values with spin–orbit coupling rest on a further run, with no atom moved. All the others leave it out. In our tests on four compounds of Pb, formation energies lay 0.12 eV per atom below measured enthalpies on average without the coupling, and 0.03 below with it.", "The hull is built from a list of measured and predicted phases of these elements, in the same method. Most of those were relaxed by a learned potential and then loosely by DFT, which in a few left the potential's cell as it was.", "In our tests the cohesive energies of 22 transition metals missed by 0.4 eV per atom on average, and a compound carries its elements' errors in proportion.", "Without spin–orbit coupling, which lowers free atoms of Tl, Pb, Bi and Po, the cohesive energy is too high.", "A label such as Ag1 counts that element's sites, in the structure's order.", "The formation energy is relative to fcc Ag, rhombohedral Bi and orthorhombic S₈.", "r²SCAN puts Cu's and Ag's filled d levels too high, so such a compound's gap is typically 0.6 to 1.1 eV too narrow, and can close.", "With spin–orbit coupling a gap in r²SCAN is usually too narrow, so it needn't be nearer the real one than the gap without."], "values": {"formation_energy_eV_per_atom": -0.31, "energy_above_hull_meV_per_atom": 10, "cohesive_energy_eV_per_atom": 3.07, "band_gap_eV": 1.33, "gap_is_direct": false, "least_direct_gap_eV": 1.43, "density_g_per_cm3": 6.7, "volume_Å3_per_atom": 23.62, "magnetic_order": "none", "formation_energy_with_spin_orbit_eV_per_atom": -0.241, "band_gap_with_spin_orbit_eV": 1.01, "least_direct_gap_with_spin_orbit_eV": 1.09, "dimensions_of_bonding": 3, "is_polar": false, "nearest_neighbours_Å": {"Ag–S": 2.45, "Bi–S": 2.63}, "neighbours": {"Ag1": "6 S (2 at 2.45, 2 at 2.99 and 2 at 3.33 Å, the nearest two 180° apart) [AgS₆ octahedron, uneven bonds, angles 79 to 101°]", "Ag2": "6 S (2 at 2.60, 2 at 2.69 and 2 at 3.27 Å) [AgS₆ octahedron, uneven bonds, angles 77 to 99°]", "Bi": "6 S (3 at 2.63 to 2.67 and 3 at 3.15 to 3.31 Å)", "S1": "3 Ag (1 at 2.45, 1 at 2.60 and 1 at 3.33 Å) and 3 Bi (1 at 2.63, 1 at 3.16 and 1 at 3.31 Å)", "S2": "3 Bi (1 at 2.63, 1 at 2.67 and 1 at 3.15 Å) and 3 Ag (1 at 2.69, 1 at 2.99 and 1 at 3.27 Å)"}, "shortest_distances_of_other_pairs_Å": {"Ag–Bi": 3.89, "Bi–Bi": 3.91}, "lowest_mixture_of_other_formulas": [{"formula": "AgBi3S5", "space_group": "C2/m", "share_of_atoms": 0.75, "formation_energy_eV_per_atom": -0.383, "structure_is_from": "the Materials Project"}, {"formula": "Ag2S", "space_group": "Cmcm", "share_of_atoms": 0.25, "formation_energy_eV_per_atom": -0.125, "structure_is_from": "the Materials Project"}], "energy_above_that_mixture_meV_per_atom": 9}, "measured": ["Measured on AgBiS2 (alloy, Fm-3m): band gap 0.98 eV (295 K, UV-Vis-NIR absorption).", "Measured on AgBiS2 (phase not stated): band gap 0.9 eV (reflectivity).", "Measured on AgBiS2 (matildite, P-3m1): density 6.9 g/cm³.", "Measured on AgBiS2 (matildite, P-3m1): density 6.9 g/cm³ (specific gravity of mineral).", "Measured on AgBiS2 (matildite, P-3m1): density 6.9 g/cm³ (measured density).", "Measured on AgBiS2 (phase not stated): formation enthalpy -118.6 kJ/mol (298 K, EMF).", "Measured on AgBiS2 (phase not stated): formation enthalpy -118.6 kJ/mol, or -0.3073 eV/atom (298 K, EMF).", "Measured on AgBiS2 (cubic distorted rocksalt, Fm-3m): optical gap 0.9 eV (bulk).", "Measured on AgBiS2 (P-3m1): volume 22.79 Å³/atom (diffraction)."], "structure": {"cell": {"a": 13, "b": 4.301, "c": 13.705, "beta": 99.47}, "sites": [["Ag", "4a", 0, 0, 0], ["Ag", "4e", 0, 0.5139, 0.25], ["Bi", "8f", 0.2475, 0.0273, 0.3752], ["S", "8f", 0.108, 0.3628, 0.9227], ["S", "8f", 0.1366, 0.1076, 0.1952]], "relaxed_in": "r²SCAN", "before_relaxation": {"source": "a calculated one from the Alexandria database", "space_group": "C2/c", "cell": {"a": 13.115, "b": 4.241, "c": 13.793, "beta": 100.15}, "sites": [["Ag", "4a", 0, 0, 0], ["Ag", "4e", 0, 0.4894, 0.25], ["Bi", "8f", 0.2476, 0.0172, 0.3755], ["S", "8f", 0.1092, 0.389, 0.9259], ["S", "8f", 0.1348, 0.082, 0.1914]]}}, "notes_on_the_results": {"notes": ["Through its 6 S, each Ag shares edges with 6 Ag and 6 Bi, and corners with 6 Bi. Through its 6 S, Bi shares edges with 6 Ag and 6 Bi, and corners with 6 Ag.", "The crystal lies 10 meV per atom above another structure of this formula, one from our own calculations in space group P3_121. That structure has a formation energy of −0.320 eV per atom and 23.4 Å³ per atom, and is listed with 12 atoms in its primitive cell. On its own mesh of k-points, that structure's gap is 1.2 eV in r²SCAN.", "Another structure of this formula, one from the Materials Project in space group R-3m, lies 1 meV per atom below the crystal, which counts as a tie, and its volume is about 6% smaller.", "No moments survive from a start with parallel spins.", "The band gap is indirect, from Γ to the zone-boundary point k = (1, 0, 0). The least direct gap lies at a point near k = (0.84, 0, −0.18). Here k is in the reciprocal axes of the conventional cell."]}, "run_times": {"relaxation_and_ground_state": ["The learned potential PET-MAD, first guess at the structure, which DFT may not use (16 atoms): 10 s on 4 vCPUs (Intel Xeon).", "r²SCAN single point, 2 runs (16 atoms): 9 s (25 k-points) and 19 s (36 k-points, spin-polarised) on 4 vCPUs (AMD EPYC).", "r²SCAN single point (16 atoms, 108 k-points): 9 s on 16 vCPUs (AMD EPYC).", "r²SCAN relaxation (16 atoms, 36 k-points, 9 steps): 12 s on 16 vCPUs (AMD EPYC).", "r²SCAN single point with band energies, 3 runs (16 atoms, 36 k-points): from 13 s (bands at 47 k-points) to 14 s (bands at 64 k-points) on 16 vCPUs (AMD EPYC), summing to 40 s.", "r²SCAN single point with band energies, 2 runs (16 atoms, 36 k-points): 15 s (bands at 20 k-points) and 15 s (bands at 10 k-points) on 4 vCPUs (AMD EPYC).", "r²SCAN+SOC single point with band energies, 2 runs (16 atoms, 25 k-points): 15 s (bands at 13 k-points) and 25 s (with a search for the band edges over many further k-points) on 16 vCPUs (AMD EPYC).", "Together these used 31 vCPU-minutes."]}}